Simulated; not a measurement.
{"conductor": "Ir (fcc)", "boundary": "Σ9 (221)[1-10] symmetric tilt boundary", "disorientation_deg": 38.9, "guest": "Mg", "series": ["The resistance that guests add to the Σ9 (221)[1-10] symmetric tilt boundary of Ir (fcc)", "The resistance that Mg adds to conductors' grain boundaries"], "method": "Landauer transmission at zero bias between two semi-infinite perfect crystals, from plane-wave PAW DFT in our DFT code, in r²SCAN, PBEsol, LAK (the meta-GGA of Lebeda, Aschebrock and Kümmel) and PBEsol+SOC (with spin–orbit coupling), all on one structure. The junction's potential comes from a slab of 76 atoms, with about 15 Å or more of each crystal, k-points that span 38 Å or more, a Gaussian smearing of 0.1 eV and no search for lower electronic states. Each crystal's potential comes from a bulk run of its own. The plane waves fade out smoothly around 570 eV in r²SCAN, 330 eV in PBEsol, 570 eV in LAK and 330 eV in PBEsol+SOC. The conductance per area, G, is averaged over the electrons' energies at 300 K, with the atoms at rest, and is summed over 778 inequivalent k-points in r²SCAN, which the program refined. With G₁ and G₂ the perfect crystals' ballistic conductances, the specific resistance is 1/G − (1/G₁ + 1/G₂)/2, a formula that takes the arriving electrons' directions to be randomised. 1 fΩ m² is 10⁻¹⁵ Ω m². Those sizes and methods are of the cell with 4.51 guests per nm². The clean boundary has the same cutoffs, in its own repeat.", "structure_found_by": "The clean boundary is flat, ordered and at 0 K. 1,811 trials on interatomic potentials, ranked by the learned potential PET-MAD, proposed its forms. r²SCAN relaxed the best in a periodic bicrystal, whose boundaries are about 12 Å apart, and this is the lowest that ended soundly, or the simplest that ties with it. It was then set between two perfect crystals at r²SCAN's lattice, which were held at the offset of that bicrystal's grains, and r²SCAN relaxed the 20 Å between them again, in a slab with about 7 Å or more of each. At 1.13 guests per nm², a learned potential proposed the guest's sites, r²SCAN relaxed 6 of them, and the lowest sound one was taken. Each denser cell starts from that site in a smaller repeat, with no new search, so it needn't be the lowest form at its coverage, and whether it would form wasn't calculated. Every cell was relaxed as a bicrystal with guests at one of its two boundaries, whose grains could part and slide, and then between perfect crystals as the clean one was. The guests are an ordered array, and not a random one. The dilute guest had no moment over 0.1 μB, so no cell has spin.", "tests": "On 15 ordered grain boundaries in 11 conductors, 25 Å of each crystal in the slab changed the resistance by at most 0.5%. Relaxing a region about 10 Å thicker around each of those boundaries changed its resistance by at most 2%. As a second code, SIESTA with TBtrans repeated 200 of our smaller ordered boundaries in PBEsol, on the same structures and by the same formula. Of those, 95 had a guest, and 183 were drawn at random. It gave no result on 2 more. Our DFT code's whole resistance differed from SIESTA's by a median 1.3%, and by at most 20%. In seven null tests, in which the guest was the host's own atom in a shaken supercell, the resistance came within 1.5% of the clean boundary's, and our margin for a real change is twice that. Without the refined run, what the guests add in the main method moved by a median 0.2% of the clean boundary's resistance, and by at most 3%, in 51 cells of 19 cases. A null test at copper's coherent twin was then 3.6% off, so without that run the margin is 7% at a boundary that reflects under a tenth.", "lab_check": "We found no usable measurement of what a known amount of an impurity adds to a boundary's resistance. On elemental metals' clean boundaries this method missed its lab check, as in earlier studies, since real polycrystals resisted up to several times as much.", "the_dilute_site": {"about": "In r²SCAN, PBEsol and RPBE, on r²SCAN's structures, scaled to each method's lattice, at a fixed length and at 0 K. A negative energy favours the boundary over the guest's lowest site in the bulk. In 20 tests, twice the area moved such an energy by about 0.04 eV on average (3 to 6% of the mean size), and by 0.2 eV at most. The lab check above isn't of these energies.", "sort": "in place of Ir", "distance_from_the_boundary's_plane_A": 3.61, "segregation_energy_eV": {"r²SCAN": -0.24, "PBEsol": -0.2, "RPBE": -0.21}}, "by_coverage": [{"guests_per_nm2": 1.13, "guests'_spacing_along_their_rows_and_between_those_A": [9.8, 9.0], "doubts": ["Some of these results are doubtful; see the notes after them."], "results": {"r²SCAN": {"specific_resistance_fOhm_m2": 0.716, "conductance_per_fOhm_m2": 0.8147, "perfect_crystal's_ballistic_conductance_per_fOhm_m2": 1.96, "percent_of_channels_reflected": 58.3, "program's_estimate_of_the_k_sum's_error_in_the_conductance_percent": 0.9}, "PBEsol": {"specific_resistance_fOhm_m2": 0.689, "conductance_per_fOhm_m2": 0.837, "perfect_crystal's_ballistic_conductance_per_fOhm_m2": 1.98, "percent_of_channels_reflected": 57.6, "program's_estimate_of_the_k_sum's_error_in_the_conductance_percent": 0.9}, "LAK": {"specific_resistance_fOhm_m2": 0.762, "conductance_per_fOhm_m2": 0.7801, "perfect_crystal's_ballistic_conductance_per_fOhm_m2": 1.92, "percent_of_channels_reflected": 59.5, "program's_estimate_of_the_k_sum's_error_in_the_conductance_percent": 0.9}, "PBEsol+SOC": {"specific_resistance_fOhm_m2": 0.752, "conductance_per_fOhm_m2": 0.7777, "perfect_crystal's_ballistic_conductance_per_fOhm_m2": 1.87, "percent_of_channels_reflected": 58.5, "program's_estimate_of_the_k_sum's_error_in_the_conductance_percent": 0.9}}, "clean_boundary's_specific_resistance_fOhm_m2": {"r²SCAN": 0.634, "PBEsol": 0.61, "LAK": 0.674, "PBEsol+SOC": 0.672}, "added_resistance_fOhm_m2": {"r²SCAN": 0.082, "PBEsol": 0.079, "LAK": 0.088, "PBEsol+SOC": 0.08}, "added_as_percent_of_the_clean": {"r²SCAN": 13, "PBEsol": 13, "LAK": 13, "PBEsol+SOC": 12}, "agreement": "All 4 methods with a value have it raise the resistance, by 12% to 13%.", "in_r²SCAN": {"guest's_neighbours_within_1.25_times_its_shortest_bonds_A": {"Ir": [2.69, 2.71, 2.71, 2.73, 2.73, 2.74, 2.74, 2.75, 2.75, 2.78, 2.79, 2.79]}, "widening_over_the_clean_boundary_A": 0.0, "grains'_slide_from_the_start_A": 0.02, "largest_change_in_a_distance_under_3.5_A_from_the_start_A": 0.01, "guest's_Bader_charge_e": 1.65}, "notes_on_the_results": {"doubts": ["In r²SCAN and PBEsol and LAK and PBEsol+SOC this cell or the clean one lacks the second, refined self-consistent run, so their difference is less sure."]}}, {"guests_per_nm2": 2.25, "guests'_spacing_along_their_rows_and_between_those_A": [5.4, 8.2], "doubts": ["Some of these results are doubtful; see the notes after them."], "results": {"r²SCAN": {"specific_resistance_fOhm_m2": 0.799, "conductance_per_fOhm_m2": 0.764, "perfect_crystal's_ballistic_conductance_per_fOhm_m2": 1.96, "percent_of_channels_reflected": 61.0, "program's_estimate_of_the_k_sum's_error_in_the_conductance_percent": 0.8}, "PBEsol": {"specific_resistance_fOhm_m2": 0.768, "conductance_per_fOhm_m2": 0.7851, "perfect_crystal's_ballistic_conductance_per_fOhm_m2": 1.98, "percent_of_channels_reflected": 60.3, "program's_estimate_of_the_k_sum's_error_in_the_conductance_percent": 0.8}, "LAK": {"specific_resistance_fOhm_m2": 0.851, "conductance_per_fOhm_m2": 0.7301, "perfect_crystal's_ballistic_conductance_per_fOhm_m2": 1.93, "percent_of_channels_reflected": 62.1, "program's_estimate_of_the_k_sum's_error_in_the_conductance_percent": 0.8}, "PBEsol+SOC": {"specific_resistance_fOhm_m2": 0.827, "conductance_per_fOhm_m2": 0.7345, "perfect_crystal's_ballistic_conductance_per_fOhm_m2": 1.87, "percent_of_channels_reflected": 60.8, "program's_estimate_of_the_k_sum's_error_in_the_conductance_percent": 0.9}}, "clean_boundary's_specific_resistance_fOhm_m2": {"r²SCAN": 0.634, "PBEsol": 0.61, "LAK": 0.674, "PBEsol+SOC": 0.672}, "added_resistance_fOhm_m2": {"r²SCAN": 0.164, "PBEsol": 0.158, "LAK": 0.176, "PBEsol+SOC": 0.156}, "added_as_percent_of_the_clean": {"r²SCAN": 26, "PBEsol": 26, "LAK": 26, "PBEsol+SOC": 23}, "agreement": "All 4 methods with a value have it raise the resistance, by 23% to 26%.", "in_r²SCAN": {"guest's_neighbours_within_1.25_times_its_shortest_bonds_A": {"Ir": [2.68, 2.72, 2.72, 2.72, 2.72, 2.75, 2.75, 2.75, 2.75, 2.78, 2.79, 2.79]}, "widening_over_the_clean_boundary_A": 0.0, "grains'_slide_from_the_start_A": 0.07, "largest_change_in_a_distance_under_3.5_A_from_the_start_A": 0.11, "guest's_Bader_charge_e": 1.65}, "notes_on_the_results": {"doubts": ["In r²SCAN and PBEsol and LAK and PBEsol+SOC this cell or the clean one lacks the second, refined self-consistent run, so their difference is less sure."]}}, {"guests_per_nm2": 4.51, "guests'_spacing_along_their_rows_and_between_those_A": [2.7, 8.2], "doubts": ["Some of these results are doubtful; see the notes after them."], "results": {"r²SCAN": {"specific_resistance_fOhm_m2": 0.968, "conductance_per_fOhm_m2": 0.676, "perfect_crystal's_ballistic_conductance_per_fOhm_m2": 1.96, "percent_of_channels_reflected": 65.5, "program's_estimate_of_the_k_sum's_error_in_the_conductance_percent": 0.8}, "PBEsol": {"specific_resistance_fOhm_m2": 0.933, "conductance_per_fOhm_m2": 0.6948, "perfect_crystal's_ballistic_conductance_per_fOhm_m2": 1.98, "percent_of_channels_reflected": 64.8, "program's_estimate_of_the_k_sum's_error_in_the_conductance_percent": 0.8}, "LAK": {"specific_resistance_fOhm_m2": 1.02, "conductance_per_fOhm_m2": 0.6493, "perfect_crystal's_ballistic_conductance_per_fOhm_m2": 1.93, "percent_of_channels_reflected": 66.3, "program's_estimate_of_the_k_sum's_error_in_the_conductance_percent": 0.8}, "PBEsol+SOC": {"specific_resistance_fOhm_m2": 0.971, "conductance_per_fOhm_m2": 0.6646, "perfect_crystal's_ballistic_conductance_per_fOhm_m2": 1.87, "percent_of_channels_reflected": 64.5, "program's_estimate_of_the_k_sum's_error_in_the_conductance_percent": 0.9}}, "clean_boundary's_specific_resistance_fOhm_m2": {"r²SCAN": 0.634, "PBEsol": 0.61, "LAK": 0.674, "PBEsol+SOC": 0.672}, "added_resistance_fOhm_m2": {"r²SCAN": 0.334, "PBEsol": 0.323, "LAK": 0.346, "PBEsol+SOC": 0.299}, "added_as_percent_of_the_clean": {"r²SCAN": 53, "PBEsol": 53, "LAK": 51, "PBEsol+SOC": 45}, "agreement": "All 4 methods with a value have it raise the resistance, by 45% to 53%.", "in_r²SCAN": {"guest's_neighbours_within_1.25_times_its_shortest_bonds_A": {"Ir": [2.64, 2.72, 2.72, 2.76, 2.77, 2.77, 2.8, 2.8, 2.82, 2.82], "Mg": [2.72, 2.72]}, "widening_over_the_clean_boundary_A": 0.01, "grains'_slide_from_the_start_A": 0.13, "largest_change_in_a_distance_under_3.5_A_from_the_start_A": 0.13, "guest's_Bader_charge_e": 1.63}, "notes_on_the_results": {"doubts": ["In r²SCAN and PBEsol and LAK and PBEsol+SOC this cell or the clean one lacks the second, refined self-consistent run, so their difference is less sure."]}}], "the_boundary": {"about": "In r²SCAN, for the clean boundary in the periodic bicrystal. A bond joins atoms within 3.28 Å. An atom is disturbed if its neighbours lie, as a root mean square, over a tenth of the shortest bond from their places in either grain.", "lattice_constants_A": [3.845, 3.845, 3.845], "energy_J_m2": 1.286, "excess_volume_A3_per_A2": 0.3, "repeat's_area_A2": 22.2, "the_boundary's_plane_is": "a glide plane", "disturbed_atoms_per_nm2": 36.1, "net_bonds_missing_per_nm2": 27.1, "shortest_distances_A": {"bicrystal": {"Ir–Ir": 2.56}, "bulk": {"Ir–Ir": 2.72}}}, "structure_at_4.51_guests_per_nm2": {"guest's_place_among_the_atoms_between_counted_from_0": 9, "repeat_in_the_plane_A": [[2.7188, 0.0, 0.0], [0.0, 8.1564, 0.0]], "lower_crystal": {"fills_the_heights_below_A": 2.712, "vectors_A": [[-2.7188, 0.0, 0.0], [0.0, -8.1564, 0.0], [1.3594, 2.2657, 0.6408]], "atoms_A": [["Ir", 0.679, 2.046, 6.237]]}, "atoms_between_A": [["Ir", 2.039, 7.018, 3.034], ["Ir", 0.679, 1.144, 3.674], ["Ir", 2.039, 3.411, 4.319], ["Ir", 0.679, 5.683, 4.95], ["Ir", 2.039, 7.954, 5.595], ["Ir", 0.679, 2.058, 6.252], ["Ir", 2.039, 4.335, 6.874], ["Ir", 0.679, 6.547, 7.504], ["Ir", 2.039, 0.654, 8.171], ["Mg", 0.679, 2.9, 8.882], ["Ir", 2.039, 5.251, 9.412], ["Ir", 0.679, 7.517, 10.079], ["Ir", 2.039, 1.461, 10.862], ["Ir", 0.679, 3.937, 11.314], ["Ir", 2.039, 6.093, 11.945], ["Ir", 0.679, 2.126, 13.045], ["Ir", 2.039, 8.086, 13.62], ["Ir", 0.679, 5.769, 14.228], ["Ir", 2.039, 3.546, 14.896], ["Ir", 0.679, 1.27, 15.532], ["Ir", 2.039, 7.163, 16.171], ["Ir", 0.679, 4.907, 16.798], ["Ir", 2.039, 2.634, 17.445], ["Ir", 0.679, 0.357, 18.093], ["Ir", 2.039, 6.262, 18.722], ["Ir", 0.679, 3.998, 19.372], ["Ir", 2.039, 1.731, 19.993], ["Ir", 0.679, 7.617, 20.655], ["Ir", 2.039, 5.35, 21.291], ["Ir", 0.679, 3.077, 21.934]], "upper_crystal": {"fills_the_heights_above_A": 22.251, "vectors_A": [[2.7188, 0.0, 0.0], [0.0, 8.1564, 0.0], [-1.3594, -2.2657, 0.6408]], "atoms_A": [["Ir", 2.038, 6.254, 18.727]]}}, "run_times": ["r²SCAN relaxation between two leads, in our DFT code (52 atoms): 10 s on one H200.", "r²SCAN relaxation of a bicrystal and its third vector, in our DFT code, 4 runs (76 to 152 atoms): 44 to 265 s each on 32 vCPUs (AMD EPYC, AMD EPYC 9755, Intel Xeon).", "r²SCAN relaxation between two leads, in our DFT code, 3 runs (52 to 208 atoms): 140 to 728 s each on 32 vCPUs (AMD EPYC 9755, Intel Xeon).", "r²SCAN transmission in our DFT code, 3 runs (76 to 304 atoms): 50 to 548 s each on one H100.", "PBEsol transmission in our DFT code, 2 runs (152 to 304 atoms): 130 to 458 s each on one H100.", "LAK transmission in our DFT code, 3 runs (76 to 304 atoms): 53 to 568 s each on one H100.", "PBEsol+SOC transmission in our DFT code, 4 runs (76 to 304 atoms): 120 to 2,619 s each on one H100.", "PBEsol transmission in our DFT code, 2 runs (76 atoms): 538 to 654 s each on 32 vCPUs (AMD EPYC 9755, Intel Xeon).", "r²SCAN relaxation of a bicrystal and its third vector, in our DFT code, 2 runs (38 atoms): 33 to 128 s each on 16 vCPUs (Intel Xeon).", "r²SCAN transmission in our DFT code (76 atoms): 1,318 s on 32 vCPUs (Intel Xeon).", "LAK transmission in our DFT code (76 atoms): 1,003 s on 32 vCPUs (AMD EPYC)."]}